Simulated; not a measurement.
{"formula": "Sr9As4S15", "space_group": "R3m", "property": "refractive index and optical absorption", "method": {"name": "r²SCAN+rVV10 by independent particles, moved to HSE06's gap, without excitons, local fields, phonons or spin–orbit coupling", "program": "dft", "known_error": "In our tests on 54 crystals with direct gaps over 1.2 eV, it missed the refractive index measured below the gap by 3% on average, while Abbe numbers were about a quarter too high, and absorption near the edge was often only half the measured."}, "notes": ["The onsets share the error of HSE06's gap. In our tests on 150 semiconductors to which it gave 1 to 4 eV, HSE06 missed the measured gap by 0.3 eV on average, and was up to about 1 eV too narrow in ionic ones.", "Coordinates of k are in the reciprocal axes of the conventional cell.", "The remaining notes are on the crystal's structure and ground state.", "The gap in r²SCAN+rVV10 is typically 20 to 30% too narrow, by our tests."], "structure": {"cell": {"a": 18.093, "c": 7.6}, "sites": [["Sr", "9b", 0.0844, 0.9156, 0], ["Sr", "18c", 0.1065, 0.4221, 0.1534], ["As", "3a", 0, 0, 0.5822], ["As", "9b", 0.1923, 0.8077, 0.7145], ["S", "9b", 0.146, 0.854, 0.3019], ["S", "9b", 0.2522, 0.7478, 0.891], ["S", "9b", 0.2694, 0.7306, 0.3888], ["S", "18c", 0.0264, 0.4197, 0.5011]], "relaxed_in": "r²SCAN+rVV10", "starting_structure": "a guess, made by putting other elements into another crystal's structure, and relaxing or resizing it with learned potentials"}, "values": {"refractive_index_at_long_wavelengths": 2.31, "electronic_permittivity": 5.33, "refractive_index_at_589_nm": 2.45, "refractive_index_at_589_nm_by_polarisation": {"across c": 2.46, "along c": 2.42}, "birefringence_at_long_wavelengths": 0.058, "birefringence_at_589_nm": 0.04, "abbe_number": 10, "onset_of_direct_absorption_at_1_per_μm_eV": 2.98, "onset_above_band_gap_eV": 0.2, "onset_of_direct_absorption_at_10_per_μm_eV": 3.29, "direct_absorption_at_589_nm_per_μm": 0, "efficiency_of_an_ideal_solar_cell_0.5_μm_thick_by_direct_absorption_percent": 4.5}, "ground_state": {"method": "r²SCAN+rVV10", "program": "dft", "energy_above_hull_meV_per_atom": 0, "magnetic_order": "none"}, "notes_on_the_results": {"notes": ["Every transition is moved up by 0.57 eV, which makes the least direct gap 2.98 eV, as in HSE06. The band gap in HSE06 is 2.78 eV, and without phonons nothing is absorbed between the two.", "The transition across r²SCAN+rVV10's least direct gap, at the zone-boundary point k = (0.5, 0.5, 0), is weak: its Kane energy 2|p|²/m is 0.59 eV, as a mean over polarisations (0.13 across c and 1.5 along c). The first transition at that point whose mean Kane energy is 1 eV or more lies 1.40 eV higher.", "The polarisations' onsets lie close together: their spread, from where one reaches 1 per μm to where all do, is 0.02 eV.", "Up to 10 eV, the mean ε₂, smoothed, has a peak of 7.6 at 7.3 eV.", "Sunlight (AM1.5G) offers 3.3 mA/cm² above the band gap of 2.78 eV, of which a film 500 nm thick on a mirror, with no reflection at its front, absorbs 2.0 by direct transitions. With only the radiative loss of a perfect absorber with that gap, a film's efficiency would be 4.5%."]}, "run_times": {"this_property": ["HSE06 single point with band energies (28 atoms, 3×3×3 k-mesh, bands at 3 k-points): 79 s on 32 vCPUs (AMD EPYC).", "r²SCAN+rVV10 single point with independent-particle optics, 2 runs (28 atoms, 28 k-points): 41 s (1 k-point for the optics, 94 empty bands) and 8.8 min (175 empty bands) on 16 vCPUs (AMD EPYC).", "Together these used 3.2 vCPU-hours."]}}